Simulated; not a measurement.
{"formula": "YIn(PO4)2", "space_group": "I-4m2", "property": "electronic permittivity and Born charges", "method": {"name": "HSE06 perturbation theory, with the ions held, on the structure from r²SCAN", "program": "dft", "known_error": "In our tests of HSE06 on 19 crystals without moments, the electronic permittivity was typically 2% from the measured one, and at worst 35% too low."}, "notes": ["The indices and the reflectance, at normal incidence, hold well below the gap and above the vibrations, and the polarisability is by Clausius and Mossotti's relation. A single permittivity is a mean over directions, and the single index and the reflectance follow from the mean electronic permittivity. The principal indices are listed lowest first, and the birefringence is their spread.", "Tensors have x along a and y in the plane of a and b, and a Born tensor is that of the atom at its site's listed position, with a row for each direction of the field. An element's sites are numbered in the structure's order.", "The structure's stability wasn't tested in HSE06.", "The remaining notes are on the crystal's structure and ground state.", "The gap in r²SCAN is typically 20 to 30% too narrow, by our tests."], "values": {"electronic_permittivity": 3.1, "refractive_index": 1.76, "principal_refractive_indices": [1.732, 1.732, 1.82], "birefringence": 0.089, "reflectance_below_the_gap": 0.076, "electronic_polarisability_Å3_per_formula_unit": 13.6, "electronic_permittivity_tensor": [[3.0, 0, 0], [0, 3.0, 0], [0, 0, 3.31]], "born_charges_e": [{"site": "Y", "mean": 3.88, "tensor": [[3.74, 0, 0], [0, 3.74, 0], [0, 0, 4.14]]}, {"site": "In", "mean": 3.81, "tensor": [[3.69, 0, 0], [0, 3.69, 0], [0, 0, 4.06]]}, {"site": "P1", "mean": 3.64, "tensor": [[3.34, 0, 0], [0, 3.34, 0], [0, 0, 4.26]]}, {"site": "P2", "mean": 3.71, "tensor": [[3.33, 0, 0], [0, 3.33, 0], [0, 0, 4.47]]}, {"site": "O1", "mean": -1.88, "tensor": [[-2.45, 0, -0.6], [0, -1.04, 0], [-0.41, 0, -2.16]]}, {"site": "O2", "mean": -1.88, "tensor": [[-2.49, 0, -0.54], [0, -1.07, 0], [-0.56, 0, -2.08]]}]}, "structure": {"cell": {"a": 6.817, "c": 5.949}, "sites": [["Y", "2a", 0, 0, 0], ["In", "2c", 0, 0.5, 0.25], ["P", "2b", 0, 0, 0.5], ["P", "2d", 0, 0.5, 0.75], ["O", "8i", 0.1774, 0, 0.6614], ["O", "8i", 0.3258, 0, 0.085]], "relaxed_in": "r²SCAN", "starting_structure": "a calculated one, made by putting other elements into a structure from the Materials Project or the Crystallography Open Database and relaxing it with the learned potential PET-OMat"}, "ground_state": {"method": "r²SCAN", "program": "dft", "energy_above_hull_meV_per_atom": 28, "magnetic_order": "none"}, "run_times": {"this_property": ["HSE06 single point (12 atoms, 3×3×3 k-mesh): 11 s on 16 vCPUs (AMD EPYC).", "HSE06 DFPT permittivity and Born charges with their ground state (12 atoms, 3×3×3 k-mesh, further k-points of its own for the field's response): 36 s on 16 vCPUs (Intel Xeon).", "Together these used 13 vCPU-minutes."]}}